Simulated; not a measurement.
{"formula": "CsTlOsO4", "space_group": "I-4", "property": "refractive index and optical absorption", "method": {"name": "r²SCAN+rVV10 by independent particles, moved to HSE06's gap, without excitons, local fields, phonons or spin–orbit coupling", "program": "dft", "known_error": "In our tests on 54 crystals with direct gaps over 1.2 eV, it missed the refractive index measured below the gap by 3% on average, while Abbe numbers were about a quarter too high, and absorption near the edge was often only half the measured."}, "notes": ["If p, d or f levels of Tl and Os form a band edge, spin–orbit coupling mixes them, which can brighten a weak or forbidden transition, though not one that parity forbids.", "If this gap lies between the filled and the empty d levels of Os, excitations within that shell can absorb light far below it.", "The onsets share the error of HSE06's gap. In our tests on 13 compounds of Ru, Rh or Os without moments, to which it gave under 2.3 eV, HSE06's gap was always wider than the measured one, by 0.35 eV on average.", "The remaining notes are on the crystal's structure and ground state.", "The gap in r²SCAN+rVV10 is typically 20 to 30% too narrow, by our tests."], "structure": {"cell": {"a": 6.604, "c": 8.042}, "sites": [["Cs", "2a", 0, 0, 0], ["Tl", "2b", 0, 0, 0.5], ["Os", "2c", 0, 0.5, 0.25], ["O", "8g", 0.1599, 0.2994, 0.3165]], "relaxed_in": "r²SCAN+rVV10", "starting_structure": "a calculated one from the Alexandria database"}, "values": {"refractive_index_at_long_wavelengths": 1.95, "electronic_permittivity": 3.79, "refractive_index_at_589_nm": 2.06, "refractive_index_at_589_nm_by_polarisation": {"across c": 2.13, "along c": 1.91}, "birefringence_at_long_wavelengths": 0.19, "birefringence_at_589_nm": 0.215, "abbe_number": null, "onset_of_direct_absorption_at_1_per_μm_eV": 2.58, "onset_above_band_gap_eV": 0.01, "onset_of_direct_absorption_at_10_per_μm_eV": 3.23, "direct_absorption_at_589_nm_per_μm": 0, "efficiency_of_an_ideal_solar_cell_0.5_μm_thick_by_direct_absorption_percent": 9.6}, "ground_state": {"method": "r²SCAN+rVV10", "program": "dft", "energy_above_hull_meV_per_atom": 139, "magnetic_order": "none"}, "notes_on_the_results": {"notes": ["Every transition is moved up by 1.03 eV, which makes the least direct gap 2.57 eV, as in HSE06. That is also its band gap.", "The transition across r²SCAN+rVV10's least direct gap, at Γ, is weak: its Kane energy 2|p|²/m is 0.07 eV, as a mean over polarisations (0.00 across c and 0.20 along c). The first transition at that point whose mean Kane energy is 1 eV or more lies 2.23 eV higher.", "The polarisations' onsets lie close together: their spread, from where one reaches 1 per μm to where all do, is 0.07 eV.", "Up to 10 eV, the mean ε₂, smoothed by 0.1 eV, has 8 peaks, of which the lowest in energy and the most prominent are 0.75 at 2.8 eV, 4.4 at 3.9 eV, 4.7 at 6.4 eV and 7.7 at 7.0 eV.", "The mean index rises by 0.1696 from 656 to 486 nm, for an Abbe number of 6.2, which doesn't count, since the crystal absorbs at or near those wavelengths.", "Sunlight (AM1.5G) offers 5.4 mA/cm² above the band gap of 2.57 eV, of which a film 500 nm thick on a mirror, with no reflection at its front, absorbs 4.6. With only the radiative loss of a perfect absorber with that gap, a film's efficiency would be 9.6%."]}, "run_times": {"this_property": ["HSE06 single point (7 atoms, 4×4×4 k-mesh): 15 s on 16 vCPUs (Intel Xeon).", "r²SCAN+rVV10 single point with independent-particle optics (7 atoms, 108 k-points, 69 bands, k·p interpolation between the k-points): 49 s on 4 vCPUs (Intel Xeon).", "r²SCAN+rVV10 single point with independent-particle optics (7 atoms, 108 k-points, 1 k-point for the optics, 18 empty bands): 33 s on 4 vCPUs (Intel Xeon).", "Together these used 9.5 vCPU-minutes."]}}